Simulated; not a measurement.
{"film": "amorphous In–Ga oxide (In:Ga = 1:1)", "defect": "an oxygen vacancy", "method": "Plane-wave PAW DFT in VASP 6.6.1, with the potentials In_d, Ga_d_GW, Zn, O and H, at 450 eV, in a periodic amorphous cell of about 72 metal atoms, made self-consistent at the one k-point (¼, ¼, ¼). Each run begins with a rough one in PBEsol, which in a charged cell gives a BRMIX warning, as it starts from neutral atoms. Every run is a single point at a structure that r²SCAN relaxed in our DFT code, in a cell that a learned potential had quenched. A defect's structure is a minimum from a search about one site. It needn't be the lowest there, nor its charge the stable one. The cell has one defect for about 100 O, and a uniform background cancels any charge. Its O are matched to the perfect film's by the least movement, which also names any vacant site, and a distance from the defect is from the nearest of that site and its H. r²SCAN and LAK are meta-GGAs, and HSE06 is a screened hybrid. A shift is a core electron's binding energy, as XPS sees it, less its element's mean in the perfect cell. An initial-state shift has no hole, and is that of the depth of r²SCAN's 1s level, for the metals too. A shift with the hole comes from the cost in total energy of taking an electron from one atom's O 1s, In 3d, Ga 2p or Zn 2p shell and out of the cell, while the valence electrons relax, without spin, and the atoms and the other core electrons are held. That cost less the 1s level's depth is set against its mean over eight O, or two atoms of that metal, drawn at random from the perfect cell, and the difference is added to the initial-state shift. A defect's cell is aligned with the perfect one on the levels of the half of the atoms that lie furthest from the defect. The atoms described are any hydroxyl's O, the nearest metal to any H on metal and, where electrons are trapped, the nearby metal or pair of metals whose spheres gain most s electrons in r²SCAN. Beside an H, those must also match the metals that hold the electrons in our DFT code. If that leaves no O or no metal, the most changed one is added, which is that within 4 Å whose 1s level the defect moves most, up or down. In, Ga and Zn count as bonded to O within 2.65, 2.35 and 2.5 Å, and to H within 2.45, 2.2 and 2.25, and H to O within 1.3.", "film's_making": "The film is modelled by 8 cubic, periodic and stoichiometric cells of 180 atoms, with no surface and no hydrogen of their own. A learned potential cooled each from a melt, at 10 K/ps from 1,900 to 700 K, at no pressure. r²SCAN relaxed the cells to zero pressure, though a cube keeps a shear stress of about 1 GPa, and aged them: it put a vacancy (neutral, and +2) or a proton at each O, or a hydride beside each metal atom, relaxed, undid that and relaxed again, and kept any form that was over 0.04 eV lower with no O–O or metal–metal bond. A wider search can still find lower ones. A sputtered or ALD film isn't made so, and its structure may differ.", "known_errors": "An initial-state shift can have the wrong sign beside a defect: in our first 450 or so defects, r²SCAN's hole added 0.4 to 1.0 eV at a hydroxyl, and took 0.3 to 1.0 eV from a metal with trapped electrons, 0.2 ± 0.1 from a hydride's metal and 0.1 ± 0.2 from an O beside a vacancy. Beside a charged defect that was alone, with no free carriers, the shifts would be roughly 0.2 eV higher for each positive charge and lower for each negative one, which can be 100% of them, and that isn't added. The few drawn atoms leave the zero of the shifts with a hole unsure by about 0.04 eV, or 8% of a shift of 0.5 eV. In five defects' cells, a cutoff of 600 eV or four k-points moved r²SCAN's shifts by at most 0.01 eV, or 2% of their mean size. Between gases, such shifts were within about 5% of those of PySCF with all electrons, though each metal had only two or three gases. No larger cell was tried, and no second code has repeated a film.", "lab_check": "Against hydroxyls' measured O 1s shifts in eight crystalline hydroxides and oxyhydroxides, r²SCAN's were 14% (0.16 eV) off on average, mostly too small, which passes our bar of 25%. LAK's and HSE06's were 12% off. In amorphous InGaZnO₄, ZnGa₂O₄ and ZnAl₂O₄, seven separations of O 1s from a metal's line, less the same in that metal's own oxide, were 92% (0.23 eV) off in r²SCAN, which misses that bar, though the sources themselves scatter by 0.1 to 0.3 eV. The shifts of metal–metal bonds in GaSe and InSe had the right sign and were 33% too small, but are too few for a test. No shift at a vacancy or a hydride was checked.", "series": "XPS shifts: oxygen vacancies in amorphous In–Ga oxide (In:Ga = 1:1)", "cell": {"name": "cell 3, site 149, from a later search", "atoms_with_no_defect": "In36 Ga36 O108", "side_Å": 13.2, "film's_density_g/cm³": 6.02}, "charge": "+2", "metals_about_the_vacant_site_in_the_perfect_film": "InGa2", "atoms_within_4_Å_of_the_defect_or_described_below,_by_their_numbers_in_this_cell,_xyz_in_Å": "the vacant site: 0.00 0.00 0.00; O 157: 0.69 -1.12 -0.73; Ga 48: -1.10 -0.98 -1.01; O 178: -2.04 0.57 -0.58; Ga 69: 2.20 -0.54 0.24; In 33: -1.29 2.02 0.81; O 176: 0.21 1.41 2.18; O 127: 0.11 2.63 -0.73; O 121: 1.40 -1.88 1.55; O 132: -1.46 -0.97 2.30; O 106: -1.99 -2.36 -0.21; In 19: 1.17 -0.88 -2.78; O 159: 2.78 0.86 1.28; O 107: -1.03 -1.02 -2.83; O 103: 2.82 0.10 -1.54; In 31: -0.87 -2.84 1.64; Ga 44: -0.39 0.14 3.40; O 128: 0.79 1.22 -3.22; Ga 41: 1.96 2.26 2.35; In 2: -0.68 2.63 -2.71; O 167: -2.82 1.45 2.33", "atoms": [{"line": "O 1s of atom 178", "is": "the most changed O within 4 Å", "neighbours_(and_how_many_O_each_metal_has)": "Ga at 1.86 Å (4 O), In at 2.12 Å (5 O), In at 2.14 Å (5 O)", "from_the_defect_Å": 2.19, "in_the_perfect_film": "In at 2.09 Å (6 O), In at 2.10 Å (6 O), In at 2.13 Å (5 O)", "moved_from_there_Å": 0.67, "initial-state_shift_in_r²SCAN_eV": 0.52, "of_which_the_change_from_the_perfect_film_eV": 0.77, "shift_with_the_hole_eV": {"r²SCAN": 0.41, "LAK": 0.44, "HSE06": 0.43}}, {"line": "In 3d of atom 31", "is": "the most changed metal within 4 Å", "neighbours": "O at 2.07, 2.09, 2.21, 2.22, 2.26 and 2.47 Å; nearest metal Ga at 2.95 Å", "from_the_defect_Å": 3.39, "in_the_perfect_film": "O at 2.03, 2.05, 2.09, 2.24 and 2.41 Å; nearest metal Ga at 2.95 Å", "moved_from_there_Å": 0.27, "initial-state_shift_in_r²SCAN_eV": 0.01, "of_which_the_change_from_the_perfect_film_eV": -0.33, "shift_with_the_hole_eV": {"r²SCAN": -0.01, "LAK": -0.01, "HSE06": 0.0}}], "other_atoms_within_4_Å": {"columns": "the atom (and its neighbours), its distance from the defect in Å, its initial-state shift in r²SCAN, and the change in that from the perfect film, in eV", "rows": ["O 157 (InGa2, was InGa3) 1.51 0.14 -0.07", "Ga 48 (4 O) 1.78 -0.03 -0.15", "Ga 69 (5 O, was 4 O) 2.28 0.26 0.09", "In 33 (5 O, was 6 O) 2.53 0.19 0.33", "O 176 (InGa2) 2.60 -0.08 0.12", "O 127 (In2Ga) 2.74 -0.12 0.17", "O 121 (In2Ga2, was InGa2) 2.81 0.33 0.02", "O 132 (InGa2) 2.89 0.28 -0.17", "O 106 (In2Ga, was In3Ga) 3.09 0.05 -0.40", "In 19 (6 O) 3.14 -0.14 -0.31", "O 159 (InGa2) 3.18 0.00 0.09", "O 107 (In2Ga) 3.18 -0.43 -0.14", "O 103 (In3Ga) 3.21 0.05 -0.70", "Ga 44 (4 O) 3.42 -0.05 -0.11", "O 128 (In3Ga) 3.54 -0.23 -0.06", "Ga 41 (5 O) 3.80 -0.04 0.13", "In 2 (5 O) 3.84 0.14 0.10", "O 167 (In2Ga) 3.93 -0.02 0.13"]}, "initial-state_shifts_in_r²SCAN_of_the_cell's_107_O": {"mean_change_from_the_perfect_film_of_the_12_within_4_Å_eV": -0.02, "greatest_eV": {"here": 0.81, "at_the_same_sites_in_the_perfect_film": 0.81}, "number_over_+0.8_eV": {"here": 1, "at_the_same_sites_in_the_perfect_film": 1}}, "rough_addition_to_the_shifts_beside_the_defect_if_it_were_alone,_with_no_background_or_free_carriers,_as_a_point_charge_in_the_film's_calculated_static_permittivity_eV": 0.39, "mean_seconds_for_one_hole_on_16_vCPUs,_with_the_last_two_starting_from_r²SCAN's_orbitals": {"the start in PBEsol": 296, "r²SCAN": 452, "LAK": 488, "HSE06": 2832}, "run_times": ["r²SCAN ground state, with core levels and field gradients, in VASP, 2 runs (179 to 180 atoms): 501 to 706 s each on 16 vCPUs (Intel Xeon).", "single points with a core hole in r²SCAN, then LAK, then HSE06, in VASP, 2 runs (179 atoms): 4,037 to 4,103 s each on 16 vCPUs (AMD EPYC).", "LAK ground state, with core levels and field gradients, in VASP (179 atoms): 941 s on 16 vCPUs (AMD EPYC).", "HSE06 ground state, with core levels and field gradients, in VASP (179 atoms): 2,435 s on 16 vCPUs (AMD EPYC)."]}